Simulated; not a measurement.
{"formula": "SrVTeO6", "space_group": "P-31c", "property": "orbital make-up of the electronic states", "method": {"name": "r²SCAN, with Löwdin's projections of the states", "program": "our DFT code", "known_error": "In our tests on 61 crystals, our DFT code and VASP agreed within 0.05 eV on a centre and 1 point on a share nine times in ten, but another choice of orbitals often changes a share by 10 to 60% of itself, and typically moves a centre by 0.1 eV, or by 0.3 for an early metal's d and 0.7 for a metal's p."}, "notes": ["Our DFT code projects the states on free atoms' orbitals, made orthogonal by Löwdin's method, and our own script averages over energy, so counts and shares are approximate.", "A shell's centre is the mean energy of the middle 80% of its filled states, over all its element's atoms, and its marks are the means around their 10% and 90% points. Its count includes its share of the bonds, so a formally empty shell has one too.", "What a shell has below the lowest energy that is counted, as in the 2s bands of N, O and F, is left out, so its count can be short.", "Energies are from the valence-band top, and states are counted down to −12 eV, or −17 for Te 5s. A shell may have gaps between its marks, so its centre is a mean and needn't be a level. Weight in a distant band can pull a mark far out, and the centre too.", "The shares of the highest filled and the lowest empty state are means over any states that are degenerate with them. Those within 0.3 eV can differ, since a flatter band nearby can outweigh that state.", "The rest of the states lies in shells that aren't named, such as most elements' outer s, or in no orbital, as between the atoms. Most metals' empty p shells aren't projected on, so their neighbours' counts and shares take in part of that weight.", "The empty d shell of Sr is projected on for the shares, and not for the counts.", "The d shell of Sr is wide enough to take in part of the neighbours' states, so its weight in the filled states can be too high.", "These states are calculated without spin–orbit coupling, which would split Te 5p.", "The remaining notes are on the crystal's structure and ground state.", "r²SCAN can choose the wrong magnetic order, or give one to a crystal that really has none."], "caution": "The crystal's structure or ground state is in some doubt; see the notes after the results.", "structure": {"cell": {"a": 5.165, "c": 10.699}, "sites": [["Sr", "2b", 0, 0, 0], ["V", "2c", "1/3", "2/3", 0.25], ["Te", "2d", "2/3", "1/3", 0.25], ["O", "12i", 0.0004, 0.3881, 0.6487]], "relaxed_in": "r²SCAN", "starting_structure": "a calculated one from the Alexandria database"}, "values": {"filled_shells": {"V 3d": {"electrons_per_atom": 2.9, "centre_eV": -3.71, "lower_mark_eV": -6.7, "upper_mark_eV": -0.1}, "Te 5s": {"electrons_per_atom": 0.7, "centre_eV": -10.68, "lower_mark_eV": -10.9, "upper_mark_eV": -7.9}, "Te 5p": {"electrons_per_atom": 1.2, "centre_eV": -6.92, "lower_mark_eV": -7.2, "upper_mark_eV": -5.4}, "O 2p": {"electrons_per_atom": 5.0, "centre_eV": -4.02, "lower_mark_eV": -6.8, "upper_mark_eV": -2.5}}, "shares_within_0.3_eV_of_the_valence_band_top_percent": {"V 3d": 72, "O 2p": 22, "Te 5s": 2, "Te 5p": 1, "Sr 4d": 1, "the rest": 2}, "shares_within_0.3_eV_of_the_conduction_band_bottom_percent": {"V 3d": 74, "O 2p": 21, "Te 5s": 2, "Te 5p": 1, "Sr 4d": 1, "the rest": 2}, "shares_of_the_highest_filled_state_percent": {"V 3d": 73, "O 2p": 23, "Te 5p": 1, "Te 5s": 1, "the rest": 2}, "shares_of_the_lowest_empty_state_percent": {"V 3d": 74, "O 2p": 18, "Te 5s": 3, "Sr 4d": 1, "Te 5p": 1, "the rest": 2}}, "ground_state": {"method": "r²SCAN", "program": "our DFT code", "energy_above_hull_meV_per_atom": 22, "magnetic_order": "antiferromagnetic"}, "notes_on_the_results": {"notes": ["The remaining notes are on the crystal's structure and ground state.", "Without a U, the gap in r²SCAN of a compound with moments on an open d shell can be several times too narrow."]}, "run_times": {"this_property": ["Our DFT code, r²SCAN single point with density of states, 2 runs (36 atoms, 72 k-points, 462-point k-mesh for the density of states, spin-polarised): 2.2 to 2.9 min each on 16 vCPUs (AMD EPYC).", "Of these, the runs added for the analysis of the shells (methods run: r²SCAN) used 47 vCPU-minutes.", "Of these, the runs added for the analysis of the band edges (methods run: r²SCAN) used 35 vCPU-minutes.", "A calculation may also rest on runs that weren't added for it."]}}